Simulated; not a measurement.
{"formula": "Hf2PdZn3", "space_group": "Fmmm", "property": "Bader charges", "method": {"name": "r²SCAN, with Bader's analysis of the density", "program": "our DFT code", "known_error": "In our tests on over 100 crystals, our DFT code's and VASP's mean charges of an element differed by 0.01 e in the median, and by about 0.3 e at most, in perchlorates, where our DFT code's match a calculation with all the electrons."}, "notes": ["Sites are numbered by element in the order of the structure's list, and are given only where an element's atoms differ by 0.05 e or more.", "A Bader charge is not an oxidation state: in a salt it's usually smaller, and in an alloy it also counts how the atoms share the space.", "Our own script averages the atoms' charges, and gives any maximum of the density on a bond between two like atoms of a non-metal or metalloid to those atoms.", "Electrons between the atoms, as in an electride, count as an atom's unless the density has a maximum there.", "The values leave out spin–orbit coupling."], "structure": {"cell": {"a": 6.004, "b": 8.737, "c": 15.154}, "sites": [["Hf", "8f", 0.25, 0.25, 0.25], ["Hf", "8g", 0.2457, 0, 0], ["Pd", "8i", 0, 0, 0.1672], ["Zn", "8i", 0, 0, 0.3361], ["Zn", "16m", 0, 0.2472, 0.4181]], "relaxed_in": "r²SCAN", "starting_structure": "a calculated one from the Alexandria database"}, "values": {"mean_charges_e": {"Hf": 1.41, "Pd": -1.3, "Zn": -0.51}, "charges_of_unlike_sites_e": {"Hf1": 1.45, "Hf2": 1.37, "Zn1": -0.43, "Zn2": -0.55}, "mean_basin_volumes_Å3": {"Hf": 15.0, "Pd": 21.0, "Zn": 16.1}}, "ground_state": {"method": "r²SCAN", "program": "our DFT code", "energy_above_hull_meV_per_atom": 54, "magnetic_order": "none"}, "run_times": {"this_property": ["Our DFT code, r²SCAN single point with Bader charges (12 atoms, 504 k-points): 35 s on 16 vCPUs (Intel Xeon)."]}}